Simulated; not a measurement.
{"series": "Al(CH3)2Cl* → Al(CH3)Cl* + CH3* on Al₃Ti(110)", "what_changes": "the layer that covers the face", "about": "These values are gathered from the members' own records, and the series may have further members that aren't given here. A pair of members is compared in the methods that have both. The methods disagree on it if two put it in opposite orders, each by more than any stated margin, and it's otherwise too close to tell if one is within that margin. Signs are counted likewise. A percentage is null where the mean size is within the margin. Agreement between methods doesn't show that they're right.", "quantities": [{"quantity": "the top above the free molecule, in eV", "methods_and_checks": ["Plane-wave PAW DFT. rev-vdW-DF2 made the structures and vibrations, from starts that learned potentials proposed, and r²SCAN+rVV10, optB88-vdW and RPBE are single points on those structures. optB88-vdW is close kin to rev-vdW-DF2, so their agreement shows little. RPBE has no dispersion, so it binds large fragments too weakly, to the slab and to each other. A star marks what is adsorbed. Energies are electronic, with no zero-point energy unless they say so. PET-MAD ran with D3 dispersion. A covered cell keeps its whole layer, and no barrier to getting through that is counted. Against 15 barriers of small molecules on Ru, Rh, Ir and NiAl, derived from measurements (three are those of functionals that match molecular beams, one of them RPBE), the mean absolute error was 0.41 eV (46% of the mean size) in rev-vdW-DF2, 0.50 (55%) in r²SCAN+rVV10, 0.35 (39%) in optB88-vdW and 0.16 (18%) in RPBE. On average rev-vdW-DF2 put the 7 from the gas 0.56 eV (77%) too low, the 5 splittings on the surface 0.29 eV (31%) too low and the 3 recombinations 0.28 eV (22%) too high. In rev-vdW-DF2, 29 differences between them of over 0.2 eV (0.87 on average) were 58% off, and 86% had the right sign. So rev-vdW-DF2 missed our pass mark (0.2 eV and 25%, with differences under 50% off and 85% right in sign). RPBE met it. Trends between faces are barely tested. No measured case had a halogen, a precursor or a large ligand, or was on Mo or a silicide. That check is of clean faces. Among spectators only two values were checked, water's binding among O on Ru and CO's barrier to burning among O on Rh (with 0.44 of a layer, against the measured 0.5), and the mean absolute error was 0.18 eV (20% of the mean size) in rev-vdW-DF2, 0.33 (37%) in r²SCAN+rVV10, 0.18 (21%) in optB88-vdW and 0.27 (30%) in RPBE. These are too few for a pass."], "members": [{"member": "CH3CH(CH3)O*, 5 in the cell, or 3.6 a nm²", "note": "On the lowest proposed path DFT found no saddle, and its products relaxed straight back to the reactants. The path may rise further, so the barrier is a lower bound for it. Its own record lists doubts. ", "rev-vdW-DF2": -0.55, "r²SCAN+rVV10": -0.75, "optB88-vdW": -0.64, "RPBE": 1.59}, {"member": "N(CH3)2*, 5 in the cell, or 3.6 a nm²", "note": "On the lowest proposed path DFT found no saddle, and its start relaxed straight to the products. Its own record lists doubts. ", "rev-vdW-DF2": -0.33, "r²SCAN+rVV10": -0.48, "optB88-vdW": -0.42, "RPBE": 1.29}, {"member": "I*, 9 in the cell, or 6.4 a nm²", "note": "The reactants are still whole on both sides of this saddle, so it only changes how they're bound. Its own record lists doubts. ", "r²SCAN+rVV10": 1.3, "optB88-vdW": 1.44, "RPBE": 3.21}, {"member": "Br*, 12 in the cell, or 8.6 a nm²", "note": "On the lowest proposed path DFT couldn't converge this step's saddle, so the barrier is only an estimate, which may be too high or too low. Its own record lists doubts. ", "r²SCAN+rVV10": 2.89, "optB88-vdW": 3.18, "RPBE": 4.47}, {"member": "CH3*, 12 in the cell, or 8.6 a nm²", "note": "On the lowest proposed path DFT found no saddle, and its start relaxed straight to the products. Its own record lists doubts. ", "r²SCAN+rVV10": 0.56, "optB88-vdW": 0.9, "RPBE": 2.93}, {"member": "F*, 21 in the cell, or 15.0 a nm²", "note": "Its own record lists doubts. ", "rev-vdW-DF2": 0.34, "r²SCAN+rVV10": 0.27, "optB88-vdW": 0.13, "RPBE": 1.21}, {"member": "Al*, 24 in the cell, or 17.1 a nm²", "note": "Its own record lists doubts.", "rev-vdW-DF2": -0.59, "r²SCAN+rVV10": -0.69, "optB88-vdW": -0.58, "RPBE": 0.19}, {"member": "Ti*, 25 in the cell, or 17.9 a nm²", "note": "Its own record lists doubts. ", "rev-vdW-DF2": -3.74, "r²SCAN+rVV10": -4.01, "optB88-vdW": -3.59, "RPBE": -2.26}]}]}